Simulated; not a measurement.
{"material": "amorphous Ga₀.₆Zr₀.₄O₁.₇ on GaN", "family": "amorphous insulators on GaN and silicon carbide", "design": {"channel": "GaN", "host": "Ga", "guest": "Zr", "share": 0.4, "nitrogen": 0}, "what": "one cell of amorphous Ga₀.₆Zr₀.₄O₁.₇", "formula": "Ga24Zr16O68", "method": "Quenched from the melt with the learned potential PET-MAD, which also gave the vibrations, and relaxed with its cell in r²SCAN (our DFT code). The gap with vibrations is from one snapshot, so its difference from the gap at rest is noisy. A gap is at Γ. It passes over one filled level for every 20 anions, and up to as many empty ones that are spread over fewer than ten atoms. The optical permittivity is from r²SCAN in VASP.", "check_against_measurements": {"summary": "Barriers for holes were compared with 18 photoemission values from three groups, mostly of simple oxides on GaN. A change of insulator within one group's values was 0.63 eV off, against 1.03 eV for predicting no change, but among the metal oxides alone it was hardly better than predicting no change. Barriers for electrons failed the same check (1.6 eV off, no better than no change), and oxynitrides, the interface's own dipole and the other properties are unchecked.", "properties": {"barrier for holes": {"bar": "missed, with an error in a change of 0.63 eV, where 0.5 was allowed and predicting no change gives 1.03", "least_change_taken_as_resolved": "0.65 eV"}}, "failed": {"barrier for electrons": "an error in a change of 1.63 eV, against a bar of 0.50 and 1.60 for predicting no change"}}, "known_limit": "Against 12 measured cases on GaN and SiC, ten of this method's conduction edges were within about 0.8 eV, as often high as low. MgO's was about 3 eV too low, and that of an oxide of Al and Ti 1.5 eV too high. So a change in the barrier for electrons between insulators was no better than predicting none.", "caveats": ["By our own rule, a cell is partly crystallised if its cations' strongest Bragg peak is over half a perfect crystal's. Glassy ones have 0.15 to 0.4 of it, and some lie between.", "The hybrid's gaps of these glasses can miss those of real films by about 2 eV either way. Silica's is 9.9 eV against a measured 8.9 (Afanas'ev and Stesmans, 2000), and MgO's barriers on GaN are 2.3 eV for holes and 0.1 for electrons, against a measured 1.2 and 2.8 (Supardan and colleagues, 2019)."], "quench_ps": 14.4, "partly_crystallised": false, "density_g_cm3": 5.215, "optical_permittivity_zz": 3.948, "gap_ev": {"r2scan": 3.631, "hse06": 4.738, "dielectric_dependent_pbe0": 5.513, "dielectric_dependent_pbe0_with_vibrations": 5.226}, "cations": {"Ga": {"anions_around": 4.5, "median_bond_angstrom": 1.887}, "Zr": {"anions_around": 6.5, "median_bond_angstrom": 2.145}}, "largest_force_left_ev_angstrom": 0.045, "structure_from_learned_potential": {"lattice_angstrom": [[11.076, 0.0, 0.0], [0.0, 11.076, 0.0], [0.0, 0.0, 11.076]], "sites_fractional": [["O", 0.8546, 0.8878, 0.2765], ["Ga", 0.3458, 0.1634, 0.8623], ["O", 0.7267, 0.7395, 0.8017], ["O", 0.3055, 0.1008, 0.5071], ["Ga", 0.5456, 0.3708, 0.2176], ["Ga", 0.56, 0.7052, 0.7914], ["O", 0.8069, 0.1517, 0.275], ["O", 0.2199, 0.615, 0.5845], ["Ga", 0.1117, 0.5553, 0.7092], ["O", 0.6243, 0.3365, 0.0792], ["O", 0.8046, 0.5145, 0.97], ["Zr", 0.3832, 0.5262, 0.5558], ["Ga", 0.0568, 0.1859, 0.7662], ["O", 0.0773, 0.8571, 0.1286], ["O", 0.5785, 0.9339, 0.3237], ["O", 0.2815, 0.8912, 0.7382], ["Ga", 0.1963, 0.3874, 0.8703], ["Ga", 0.8416, 0.632, 0.0761], ["O", 0.8662, 0.7875, 0.0309], ["O", 0.4254, 0.7426, 0.8886], ["O", 0.4438, 0.5143, 0.0329], ["O", 0.4109, 0.2998, 0.9396], ["O", 0.8561, 0.4752, 0.4193], ["O", 0.4296, 0.0165, 0.9058], ["O", 0.707, 0.0513, 0.7874], ["Ga", 0.1093, 0.7194, 0.0445], ["Zr", 0.7394, 0.8728, 0.4], ["O", 0.582, 0.0958, 0.1188], ["O", 0.5689, 0.5351, 0.825], ["O", 0.0042, 0.6892, 0.7097], ["O", 0.258, 0.6482, 0.0587], ["O", 0.4568, 0.6746, 0.6543], ["O", 0.8013, 0.5184, 0.6584], ["Ga", 0.5355, 0.0305, 0.7749], ["Zr", 0.3704, 0.5891, 0.1976], ["Zr", 0.994, 0.1979, 0.312], ["O", 0.5459, 0.5342, 0.2495], ["O", 0.9064, 0.9169, 0.7767], ["O", 0.0265, 0.2218, 0.9248], ["O", 0.4155, 0.8751, 0.4821], ["Zr", 0.6272, 0.4345, 0.6746], ["O", 0.8103, 0.2591, 0.9613], ["Ga", 0.8361, 0.6776, 0.6849], ["Zr", 0.2004, 0.9838, 0.2092], ["O", 0.4351, 0.1451, 0.7141], ["O", 0.5743, 0.5146, 0.5138], ["O", 0.9018, 0.2147, 0.4709], ["O", 0.0101, 0.5884, 0.0946], ["Zr", 0.762, 0.8884, 0.9243], ["Ga", 0.5521, 0.4036, 0.9412], ["O", 0.0479, 0.4703, 0.8527], ["Zr", 0.9136, 0.3744, 0.5641], ["Ga", 0.1026, 0.2085, 0.0702], ["Ga", 0.7902, 0.948, 0.6593], ["O", 0.5519, 0.8814, 0.7085], ["O", 0.3735, 0.0352, 0.256], ["Ga", 0.9282, 0.9315, 0.1369], ["Zr", 0.4895, 0.938, 0.1296], ["O", 0.7198, 0.3032, 0.5828], ["Ga", 0.7691, 0.2149, 0.8078], ["O", 0.0865, 0.0489, 0.676], ["O", 0.5265, 0.1609, 0.4688], ["Zr", 0.7116, 0.1948, 0.4388], ["Zr", 0.9905, 0.5167, 0.284], ["O", 0.2692, 0.5235, 0.8022], ["O", 0.1478, 0.7999, 0.8964], ["O", 0.4536, 0.7584, 0.2048], ["Zr", 0.7352, 0.178, 0.1091], ["Ga", 0.3511, 0.5996, 0.9252], ["O", 0.6092, 0.8694, 0.0036], ["O", 0.3221, 0.3635, 0.4683], ["Ga", 0.4037, 0.8333, 0.6415], ["O", 0.0896, 0.0521, 0.3773], ["O", 0.0217, 0.6624, 0.3785], ["O", 0.8206, 0.0217, 0.0387], ["Ga", 0.1602, 0.0241, 0.523], ["Ga", 0.4354, 0.0315, 0.4101], ["Zr", 0.939, 0.399, 0.983], ["Ga", 0.323, 0.2848, 0.0841], ["Ga", 0.4866, 0.7707, 0.3678], ["Ga", 0.3179, 0.8746, 0.9068], ["O", 0.2028, 0.5269, 0.279], ["O", 0.3131, 0.9061, 0.0715], ["O", 0.8117, 0.5847, 0.2299], ["O", 0.0288, 0.0778, 0.1558], ["Ga", 0.4001, 0.2349, 0.5683], ["O", 0.8065, 0.8022, 0.5725], ["O", 0.2274, 0.8423, 0.3147], ["Zr", 0.1809, 0.7159, 0.4282], ["O", 0.3808, 0.3588, 0.2192], ["O", 0.137, 0.8557, 0.5506], ["O", 0.2552, 0.1392, 0.0247], ["O", 0.7428, 0.0221, 0.5192], ["Ga", 0.2274, 0.3624, 0.332], ["O", 0.0571, 0.365, 0.3805], ["O", 0.184, 0.3715, 0.035], ["O", 0.6328, 0.3086, 0.8134], ["O", 0.9579, 0.3311, 0.1572], ["Zr", 0.6878, 0.5354, 0.3674], ["O", 0.2166, 0.2474, 0.7787], ["O", 0.4477, 0.3797, 0.652], ["Zr", 0.0838, 0.8595, 0.7317], ["O", 0.6445, 0.7151, 0.3962], ["O", 0.1809, 0.2284, 0.2343], ["O", 0.3723, 0.6399, 0.3983], ["O", 0.9062, 0.2429, 0.7174], ["O", 0.658, 0.3395, 0.3334], ["O", 0.0694, 0.4216, 0.6235]]}, "structure_after_r2scan": {"lattice_angstrom": [[11.184, -0.017, 0.366], [-0.017, 10.817, -0.018], [0.366, -0.018, 11.122]], "sites_fractional": [["O", 0.8566, 0.8796, 0.2766], ["Ga", 0.3533, 0.1685, 0.8632], ["O", 0.726, 0.7489, 0.7955], ["O", 0.3062, 0.1039, 0.5047], ["Ga", 0.5329, 0.3711, 0.2124], ["Ga", 0.5615, 0.718, 0.7782], ["O", 0.8144, 0.1413, 0.2731], ["O", 0.2075, 0.5951, 0.5917], ["Ga", 0.0931, 0.5389, 0.7073], ["O", 0.611, 0.3363, 0.0706], ["O", 0.8255, 0.5163, 0.973], ["Zr", 0.3823, 0.5265, 0.5743], ["Ga", 0.0624, 0.2206, 0.7347], ["O", 0.0747, 0.8562, 0.1305], ["O", 0.589, 0.9477, 0.3398], ["O", 0.2815, 0.9093, 0.7402], ["Ga", 0.2222, 0.3928, 0.8737], ["Ga", 0.8502, 0.6358, 0.0807], ["O", 0.8761, 0.7904, 0.0243], ["O", 0.4295, 0.7561, 0.8851], ["O", 0.4584, 0.5326, 0.0367], ["O", 0.3898, 0.3156, 0.9481], ["O", 0.8411, 0.456, 0.4093], ["O", 0.4409, 0.0206, 0.9126], ["O", 0.7122, 0.0495, 0.7955], ["Ga", 0.1152, 0.7178, 0.0435], ["Zr", 0.7384, 0.8705, 0.4047], ["O", 0.5816, 0.095, 0.1236], ["O", 0.5674, 0.5425, 0.8161], ["O", 0.0011, 0.6863, 0.7112], ["O", 0.2595, 0.6413, 0.0613], ["O", 0.4512, 0.6846, 0.6505], ["O", 0.805, 0.5156, 0.6527], ["Ga", 0.5465, 0.0334, 0.7762], ["Zr", 0.3688, 0.5965, 0.2019], ["Zr", 0.9981, 0.2012, 0.3031], ["O", 0.5416, 0.5351, 0.2546], ["O", 0.9109, 0.9197, 0.7717], ["O", 0.014, 0.2141, 0.8987], ["O", 0.4051, 0.8778, 0.4779], ["Zr", 0.6286, 0.4305, 0.672], ["O", 0.8126, 0.2646, 0.9739], ["Ga", 0.8384, 0.6793, 0.6798], ["Zr", 0.1983, 0.9696, 0.2151], ["O", 0.4425, 0.1418, 0.7145], ["O", 0.5757, 0.5115, 0.5173], ["O", 0.9013, 0.2017, 0.4637], ["O", 0.0146, 0.5882, 0.1019], ["Zr", 0.7705, 0.8918, 0.925], ["Ga", 0.5444, 0.4081, 0.9408], ["O", 0.0702, 0.4758, 0.8601], ["Zr", 0.9079, 0.3626, 0.5542], ["Ga", 0.099, 0.1716, 0.0197], ["Ga", 0.8012, 0.9554, 0.6577], ["O", 0.5527, 0.8865, 0.6969], ["O", 0.3702, 0.0259, 0.255], ["Ga", 0.9251, 0.9329, 0.1351], ["Zr", 0.4842, 0.9384, 0.1132], ["O", 0.7184, 0.3007, 0.5706], ["Ga", 0.7718, 0.2187, 0.8236], ["O", 0.0855, 0.0621, 0.666], ["O", 0.5245, 0.1681, 0.4642], ["Zr", 0.7098, 0.1862, 0.4312], ["Zr", 0.9835, 0.5179, 0.2886], ["O", 0.299, 0.5259, 0.8034], ["O", 0.1486, 0.8009, 0.8949], ["O", 0.4586, 0.7665, 0.2098], ["Zr", 0.7281, 0.1889, 0.1233], ["Ga", 0.3662, 0.6062, 0.9264], ["O", 0.6154, 0.8639, 0.0025], ["O", 0.3208, 0.367, 0.4786], ["Ga", 0.4034, 0.8481, 0.6381], ["O", 0.0956, 0.0466, 0.3707], ["O", 0.0111, 0.6478, 0.4091], ["O", 0.8207, 0.0256, 0.0442], ["Ga", 0.1608, 0.0262, 0.5166], ["Ga", 0.4404, 0.0345, 0.4017], ["Zr", 0.9531, 0.3965, 0.9937], ["Ga", 0.2901, 0.2825, 0.1045], ["Ga", 0.4853, 0.7674, 0.3724], ["Ga", 0.3144, 0.881, 0.9029], ["O", 0.1975, 0.5359, 0.2925], ["O", 0.3103, 0.8987, 0.0682], ["O", 0.813, 0.5963, 0.2366], ["O", 0.0349, 0.0818, 0.1477], ["Ga", 0.3984, 0.2325, 0.5722], ["O", 0.8143, 0.8055, 0.5693], ["O", 0.2207, 0.8161, 0.3054], ["Zr", 0.1755, 0.6986, 0.4337], ["O", 0.3692, 0.3774, 0.2151], ["O", 0.143, 0.8528, 0.5533], ["O", 0.2559, 0.1287, 0.0188], ["O", 0.7384, 0.0234, 0.5258], ["Ga", 0.2252, 0.3697, 0.3513], ["O", 0.0516, 0.3683, 0.3947], ["O", 0.1567, 0.3501, 0.0298], ["O", 0.6318, 0.3073, 0.818], ["O", 0.9478, 0.3451, 0.1743], ["Zr", 0.6811, 0.5292, 0.3615], ["O", 0.2277, 0.2489, 0.7806], ["O", 0.4502, 0.3752, 0.6563], ["Zr", 0.0864, 0.8637, 0.7318], ["O", 0.6391, 0.7132, 0.3996], ["O", 0.1878, 0.2396, 0.2451], ["O", 0.3701, 0.6348, 0.4069], ["O", 0.8915, 0.24, 0.7092], ["O", 0.6564, 0.321, 0.3024], ["O", 0.064, 0.3803, 0.6417]]}, "run_times": ["r²SCAN and HSE06 on the channel's crystal in our DFT code (4 atoms): 11 s on 16 vCPUs (Intel Xeon).", "melt, quench and vibrations of the glass with PET-MAD, 6 runs (108 atoms): 845 to 2,530 s each on 4 vCPUs (AMD EPYC, Intel Xeon).", "r²SCAN relaxation of the glass in our DFT code, 6 runs (108 atoms): 100 to 278 s each on 16 vCPUs (AMD EPYC, Intel Xeon).", "levels of the glass in our DFT code, once with HSE06 and twice with dielectric-dependent PBE0, 6 runs (108 atoms): 224 to 487 s each on 16 vCPUs (AMD EPYC, Intel Xeon).", "melt and quench of the insulator on the channel with PET-MAD, 10 runs (293 atoms): 743 to 3,236 s each on 16 vCPUs (AMD EPYC, Intel Xeon).", "r²SCAN relaxation of the stack in our DFT code, 10 runs (383 atoms): 371 to 941 s each on 16 vCPUs (AMD EPYC, Intel Xeon)."]}